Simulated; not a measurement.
{"material": "amorphous SiO₂/largely crystalline HfO₂ with an oxide layer of 50% Ta and 50% Zr, at 10.9×10¹⁴ cations/cm²", "family": "thinner and thicker dipole layers between amorphous silica and largely crystalline hafnia", "design": {"dopant": "Ta", "codopant": "Zr", "share": 50, "cations": 12}, "added_cations_1e14_per_cm2": {"Ta": 5.44, "Zr": 5.44}, "method": "Learned potentials made this structure. NEP89 quenched the two films, and PET-MAD relaxed them, and then, with every mass set to 25 u, melted the middle of the stack at 5000 K, held it at 3200 K for 4.5 ps, cooled it to 1400 K in 9 ps and then to 100 K, and relaxed it. r²SCAN at 500 eV (PAW, Γ point, dipole correction) then relaxed it for up to 12 steps, towards 0.12 eV/Å. Atoms tagged 0 stayed where the potentials put them, and those tagged 2 moved as one body. The undoped stacks' and crystalline oxides' values were calculated beforehand in the DFT code, with the same PAW files. A threshold shift is the vacuum step of a blank, which is the same stack with a layer of HfO₂, less this stack's. The blank's layer has as many cations as this one. What HSE06 adds to the blank is taken from a blank with eight. No cell was tested for whether bonds still join the silica to the hafnia.", "check_against_measurements": "At this dose the method failed its check. With La, Al and Y, mean shifts from the blank were 0.37 V off, where predicting no shift gives 0.29, though the three came out in the measured order. From the stack with no layer, which wasn't the check's zero, they were 0.20 V off. The measured values were interpolated or scaled from other doses, and the other elements and quantities are unchecked at this one. Measured with Ta alone, in other stacks: about +0.1 V from a cap of unknown dose (Sato et al., VLSI Symposium 2008). No measured shift was compared for Zr.", "limits": "There is no silicon channel, gate metal or fixed charge, and the layer was put at the interface by hand. The potentials have no explicit long-range electrostatics. PET-MAD's energies favour large dipoles more than r²SCAN's do, so it probably exaggerates differences between layers. The slab's free faces can set its gap. The melt's height is fixed by an assumed volume for each oxide, which the added thickness mostly repeats.", "note": "This is one small glass. Its step scatters from glass to glass by 0.6 to 1.2 V, depending on the layer, so only the mean of many is a prediction. A state's shares are as the DFT code divides it among the atoms, and another division would give other shares.", "zero_of_the_shifts": "The blank only adds HfO₂ to HfO₂, which should shift nothing, yet its vacuum step lies 0.41 ± 0.05 V from that of the stack with no layer, for an unknown cause. So the zero of these shifts is unsure by about that much, and those from the blank were mostly more negative than the measured ones. This layer's mean shift is negative from the blank and positive from the stack with no layer, so the calculation doesn't show which way it moves a threshold.", "threshold_shift_of_all_cells_V": {"mean": -0.177, "standard_error": 0.065, "cells": 128, "mean_from_the_stack_with_no_layer": 0.232}, "r2SCAN": {"vacuum_step_hafnia_less_silica_eV": 0.361, "slab_gap_eV": 3.28, "highest_filled_state_shares": {"O": 0.94, "Si": 0.0, "Hf": 0.05, "Zr": 0.0, "Ta": 0.0}, "lowest_empty_state_shares": {"O": 0.49, "Si": 0.23, "Hf": 0.0, "Zr": 0.17, "Ta": 0.1}, "threshold_shift_V": -2.235, "largest_force_left_eV_per_angstrom": 0.101, "dopants": {"Ta": {"effective_coordination_number": 5.08, "oxygen_bond_angstrom": 1.939, "share_of_its_oxygens_on_Si": 0.08, "share_of_its_oxygens_on_Hf": 0.44}, "Zr": {"effective_coordination_number": 5.26, "oxygen_bond_angstrom": 2.086, "share_of_its_oxygens_on_Si": 0.15, "share_of_its_oxygens_on_Hf": 0.41}}, "Si_O_Si_bridges": 44, "oxygens_on_one_Si": 7, "O_O_bonds": 0}, "structure_from_the_learned_potentials": {"cell_angstrom": [10.5, 10.5, 31.0], "elements": "O O O O Si O O Si O Si O Si O O O O O Si Si O O Si Si Si O Si O O O Si O O O Si Si O O O Si O Si O O Si O Si O O Si O O O O O Si O O O O O O Si O Si Si O O O Si O O Si O O Hf O O O O O Hf O Hf Hf O O O Hf Hf O Hf Hf O O Hf Hf O O O O O O O O O Hf O O Hf Hf O O O O O O O Hf O O O Hf Hf Hf O Hf Hf O O O Hf O O O Hf O O O Hf O Hf O Hf O O Zr O Ta Zr O O O Zr O O O O O O O Zr Zr O O Zr Ta O O O O Ta O O Ta Ta O O O O O O O Ta", "tags": "111010101100111010101010011111110101000001110000000000011001110011110001112212122212112122222111111122121221212212112121112111222212211221112122111111111111111111111111111111111111111", "positions_angstrom": [[1.881, 8.69, 16.595], [8.109, 7.284, 10.121], [9.841, 2.771, 12.188], [5.884, 2.443, 5.605], [0.693, 2.023, 12.763], [0.564, 1.267, 5.52], [7.902, 4.442, 11.296], [8.22, 1.629, 8.405], [10.352, 4.514, 10.325], [3.512, 5.379, 10.62], [4.979, 0.571, 7.37], [3.121, 4.092, 7.788], [5.71, 0.975, 9.954], [0.595, 9.452, 9.847], [4.125, 5.804, 18.456], [8.508, 2.124, 5.365], [8.439, 0.615, 13.535], [9.2, 8.319, 5.982], [1.389, 8.261, 9.123], [8.0, 7.351, 5.376], [6.568, 2.264, 12.341], [5.835, 0.018, 8.623], [8.247, 10.062, 12.307], [1.862, 1.843, 8.882], [3.276, 1.653, 5.736], [4.332, 7.794, 9.192], [8.582, 2.393, 9.812], [3.156, 4.948, 9.125], [10.124, 6.421, 12.122], [0.527, 5.893, 10.907], [8.888, 8.677, 12.73], [0.686, 6.893, 9.633], [7.012, 6.582, 7.653], [9.406, 7.258, 13.347], [3.934, 6.487, 6.275], [2.923, 8.444, 9.635], [9.583, 1.3, 7.602], [5.411, 6.386, 5.58], [4.66, 1.943, 6.555], [0.157, 7.94, 5.333], [6.974, 6.236, 6.052], [0.762, 0.5, 12.154], [3.093, 2.053, 9.901], [9.169, 3.509, 10.863], [1.915, 0.639, 7.79], [9.534, 1.0, 5.998], [1.792, 3.168, 7.92], [2.84, 7.321, 5.415], [8.152, 7.243, 8.613], [7.395, 0.229, 8.217], [2.162, 9.77, 5.53], [4.149, 7.168, 7.716], [7.429, 4.682, 5.734], [3.195, 5.057, 6.5], [1.643, 8.293, 5.912], [7.463, 5.833, 17.927], [4.574, 6.62, 10.364], [9.048, 9.944, 5.731], [7.467, 2.858, 7.647], [9.014, 0.052, 10.946], [4.239, 4.004, 11.332], [5.82, 1.01, 11.581], [4.41, 3.12, 7.644], [1.981, 0.748, 6.145], [3.382, 2.512, 11.425], [0.582, 1.536, 9.831], [5.459, 8.979, 9.036], [2.115, 5.673, 11.384], [7.337, 3.072, 6.039], [9.196, 7.953, 7.585], [1.437, 8.235, 7.509], [0.108, 0.221, 10.683], [2.117, 5.94, 19.876], [4.21, 3.387, 17.415], [2.252, 0.465, 25.239], [0.499, 6.864, 25.663], [0.403, 2.811, 17.675], [2.255, 9.712, 23.655], [2.726, 5.498, 15.976], [5.752, 9.719, 23.652], [9.251, 0.467, 25.237], [5.752, 7.192, 23.852], [9.211, 10.081, 21.586], [5.752, 0.469, 25.236], [7.479, 8.61, 21.999], [0.554, 0.585, 21.454], [5.752, 1.942, 23.846], [7.364, 1.634, 19.359], [7.503, 8.306, 24.135], [7.502, 4.424, 25.608], [5.751, 5.719, 25.24], [0.503, 3.052, 24.137], [4.003, 4.423, 25.612], [9.403, 3.28, 19.876], [7.509, 7.225, 20.467], [0.555, 2.039, 19.991], [3.979, 8.727, 18.427], [4.083, 3.237, 14.588], [0.478, 5.751, 21.762], [3.997, 3.36, 22.046], [0.502, 4.422, 25.609], [9.252, 7.187, 23.843], [0.557, 3.188, 21.89], [7.505, 6.866, 25.662], [7.575, 8.364, 18.614], [7.503, 3.056, 24.135], [2.252, 7.185, 23.849], [5.709, 8.4, 20.064], [4.001, 8.304, 24.139], [9.234, 4.557, 21.558], [7.502, 9.674, 25.61], [0.5, 9.671, 25.606], [7.531, 3.328, 22.043], [2.252, 1.935, 23.848], [3.899, 0.513, 21.497], [4.04, 8.517, 21.986], [4.0, 6.865, 25.667], [3.936, 7.155, 20.158], [9.253, 1.938, 23.848], [3.988, 5.785, 21.602], [7.498, 0.637, 21.305], [2.304, 4.53, 21.529], [4.001, 3.055, 24.137], [5.883, 4.608, 18.306], [6.12, 8.277, 16.551], [2.308, 9.887, 21.556], [2.251, 5.715, 25.241], [5.751, 4.47, 23.654], [4.001, 1.615, 25.663], [4.003, 9.673, 25.612], [5.772, 4.404, 21.566], [7.501, 1.616, 25.661], [9.249, 9.715, 23.652], [9.279, 5.67, 16.27], [5.609, 10.012, 21.46], [9.253, 4.464, 23.651], [0.502, 1.613, 25.667], [0.465, 8.545, 22.044], [0.493, 7.266, 20.399], [9.239, 5.953, 19.835], [9.252, 5.718, 25.235], [10.249, 0.048, 16.925], [0.503, 8.301, 24.134], [2.254, 4.464, 23.656], [4.539, 0.106, 17.054], [6.373, 4.361, 12.505], [7.325, 3.905, 14.128], [2.706, 9.944, 17.647], [9.168, 4.668, 18.077], [9.279, 8.623, 20.217], [2.104, 3.379, 19.735], [5.943, 3.228, 19.856], [4.241, 1.906, 16.145], [0.68, 5.544, 17.759], [8.998, 2.219, 15.718], [1.844, 0.371, 19.062], [7.46, 0.167, 17.771], [2.223, 8.374, 20.214], [5.986, 5.836, 20.021], [0.121, 8.107, 18.352], [2.457, 4.744, 18.145], [7.531, 6.809, 16.028], [2.036, 2.801, 12.241], [4.281, 1.329, 12.074], [0.313, 7.186, 16.417], [5.9, 9.338, 18.105], [7.63, 5.825, 21.877], [8.967, 8.281, 16.494], [0.734, 2.002, 14.361], [6.134, 1.555, 15.35], [0.307, 1.639, 16.234], [4.971, 5.638, 13.416], [0.086, 7.414, 14.445], [4.28, 5.029, 15.064], [7.642, 2.067, 14.469], [7.578, 3.255, 17.955], [5.773, 5.316, 16.144], [5.752, 0.378, 19.508], [9.357, 0.594, 19.452], [2.306, 1.11, 16.377], [6.62, 10.16, 12.015], [8.042, 6.66, 14.035], [9.17, 9.39, 18.217]]}, "structure_after_r2SCAN": {"cell_angstrom": [10.5, 10.5, 31.0], "elements": "O O O O Si O O Si O Si O Si O O O O O Si Si O O Si Si Si O Si O O O Si O O O Si Si O O O Si O Si O O Si O Si O O Si O O O O O Si O O O O O O Si O Si Si O O O Si O O Si O O Hf O O O O O Hf O Hf Hf O O O Hf Hf O Hf Hf O O Hf Hf O O O O O O O O O Hf O O Hf Hf O O O O O O O Hf O O O Hf Hf Hf O Hf Hf O O O Hf O O O Hf O O O Hf O Hf O Hf O O Zr O Ta Zr O O O Zr O O O O O O O Zr Zr O O Zr Ta O O O O Ta O O Ta Ta O O O O O O O Ta", "tags": "111010101100111010101010011111110101000001110000000000011001110011110001112212122212112122222111111122121221212212112121112111222212211221112122111111111111111111111111111111111111111", "positions_angstrom": [[2.089, 8.519, 16.357], [8.111, 7.284, 10.117], [9.907, 2.717, 12.147], [5.884, 2.443, 5.605], [0.78, 1.972, 12.671], [0.564, 1.267, 5.52], [8.011, 4.431, 11.249], [8.22, 1.629, 8.405], [10.465, 4.407, 10.245], [3.593, 5.341, 10.612], [4.979, 0.571, 7.37], [3.121, 4.092, 7.788], [5.738, 0.988, 9.933], [0.608, 9.398, 9.806], [4.291, 5.589, 18.246], [8.508, 2.124, 5.365], [8.562, 0.482, 13.425], [9.2, 8.319, 5.982], [1.426, 8.212, 9.118], [8.0, 7.351, 5.376], [6.686, 2.221, 12.279], [5.835, 0.018, 8.623], [8.282, 9.944, 12.213], [1.862, 1.843, 8.882], [3.276, 1.653, 5.736], [4.358, 7.778, 9.196], [8.604, 2.364, 9.804], [3.189, 4.948, 9.115], [10.158, 6.299, 11.998], [0.618, 5.795, 10.838], [8.913, 8.548, 12.6], [0.763, 6.812, 9.575], [7.012, 6.582, 7.653], [9.46, 7.136, 13.224], [3.934, 6.487, 6.275], [2.948, 8.418, 9.645], [9.583, 1.3, 7.602], [5.411, 6.386, 5.58], [4.66, 1.943, 6.555], [0.157, 7.94, 5.333], [6.974, 6.236, 6.052], [0.819, 0.443, 12.078], [3.13, 2.002, 9.857], [9.248, 3.471, 10.83], [1.915, 0.639, 7.79], [9.534, 1.0, 5.998], [1.792, 3.168, 7.92], [2.84, 7.321, 5.415], [8.152, 7.243, 8.613], [7.395, 0.229, 8.217], [2.162, 9.77, 5.53], [4.149, 7.168, 7.716], [7.429, 4.682, 5.734], [3.195, 5.057, 6.5], [1.643, 8.293, 5.912], [7.636, 5.642, 17.754], [4.629, 6.598, 10.339], [9.048, 9.944, 5.731], [7.467, 2.858, 7.647], [9.037, -0.016, 10.862], [4.314, 3.956, 11.262], [5.898, 0.989, 11.558], [4.41, 3.12, 7.644], [1.981, 0.748, 6.145], [3.469, 2.482, 11.371], [0.581, 1.51, 9.803], [5.468, 8.977, 9.023], [2.188, 5.622, 11.365], [7.337, 3.072, 6.039], [9.196, 7.953, 7.585], [1.437, 8.235, 7.509], [0.127, 0.17, 10.631], [2.322, 5.724, 19.703], [4.347, 3.245, 17.117], [2.459, 0.187, 25.02], [0.707, 6.585, 25.444], [0.625, 2.69, 17.479], [2.463, 9.433, 23.435], [2.808, 5.358, 15.796], [5.96, 9.441, 23.432], [9.458, 0.188, 25.018], [5.96, 6.914, 23.633], [9.418, 9.837, 21.391], [5.959, 0.19, 25.016], [7.68, 8.354, 21.778], [0.764, 0.328, 21.264], [5.959, 1.664, 23.626], [7.552, 1.45, 19.203], [7.711, 8.027, 23.916], [7.71, 4.145, 25.389], [5.959, 5.44, 25.021], [0.711, 2.773, 23.918], [4.211, 4.144, 25.392], [9.598, 3.061, 19.661], [7.7, 6.985, 20.245], [0.753, 1.81, 19.829], [4.182, 8.529, 18.208], [4.291, 3.107, 14.374], [0.665, 5.506, 21.536], [4.198, 3.11, 21.819], [0.71, 4.143, 25.389], [9.46, 6.909, 23.623], [0.761, 2.929, 21.678], [7.713, 6.587, 25.443], [7.757, 8.151, 18.388], [7.71, 2.777, 23.915], [2.46, 6.906, 23.63], [5.906, 8.184, 19.838], [4.208, 8.025, 23.92], [9.423, 4.323, 21.346], [7.71, 9.395, 25.391], [0.708, 9.392, 25.386], [7.728, 3.072, 21.798], [2.46, 1.656, 23.628], [4.104, 0.248, 21.31], [4.242, 8.251, 21.757], [4.208, 6.586, 25.448], [4.131, 6.932, 19.968], [9.461, 1.659, 23.628], [4.188, 5.543, 21.396], [7.704, 0.388, 21.109], [2.512, 4.29, 21.328], [4.209, 2.776, 23.917], [6.054, 4.414, 18.107], [6.286, 8.144, 16.344], [2.508, 9.638, 21.356], [2.459, 5.436, 25.021], [5.959, 4.192, 23.434], [4.209, 1.336, 25.444], [4.211, 9.394, 25.393], [5.953, 4.16, 21.354], [7.709, 1.338, 25.441], [9.457, 9.436, 23.433], [9.457, 5.509, 16.085], [5.818, 9.768, 21.269], [9.461, 4.186, 23.432], [0.71, 1.334, 25.447], [0.666, 8.282, 21.815], [0.69, 7.029, 20.175], [9.425, 5.744, 19.619], [9.459, 5.439, 25.015], [10.43, -0.122, 16.765], [0.711, 8.022, 23.915], [2.462, 4.185, 23.436], [4.701, -0.03, 16.908], [6.549, 4.346, 12.544], [7.497, 3.784, 14.111], [2.894, 9.743, 17.468], [9.35, 4.475, 17.867], [9.464, 8.406, 19.995], [2.295, 3.163, 19.533], [6.099, 3.006, 19.629], [4.378, 1.716, 15.909], [0.844, 5.4, 17.619], [9.169, 2.041, 15.624], [2.037, 0.204, 18.862], [7.669, -0.019, 17.601], [2.416, 8.164, 19.967], [6.156, 5.616, 19.821], [0.334, 7.955, 18.137], [2.594, 4.548, 17.977], [7.698, 6.675, 15.917], [2.097, 2.772, 12.135], [4.353, 1.296, 12.035], [0.513, 7.03, 16.236], [6.09, 9.163, 17.933], [7.831, 5.591, 21.656], [9.157, 8.123, 16.304], [0.888, 1.946, 14.253], [6.296, 1.361, 15.211], [0.505, 1.467, 16.097], [5.06, 5.564, 13.346], [0.169, 7.305, 14.272], [4.4, 4.877, 14.978], [7.809, 1.93, 14.39], [7.755, 3.068, 17.764], [5.929, 5.185, 15.994], [5.947, 0.182, 19.328], [9.569, 0.395, 19.275], [2.47, 0.912, 16.169], [6.653, 10.1, 11.948], [8.107, 6.477, 13.868], [9.345, 9.214, 18.044]]}, "run_times": ["melt and quench of 2 cells with the learned potential PET-MAD, 64 runs (183 atoms): 2,191 to 5,471 s each on 4 vCPUs (AMD EPYC, Intel Xeon).", "r²SCAN relaxation, 128 runs (183 atoms): 156 to 1,100 s each on 16 vCPUs (AMD EPYC, Intel Xeon).", "HSE06 single point, 4 runs (183 atoms): 549 to 808 s each on 16 vCPUs (AMD EPYC)."]}